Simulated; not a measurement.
{"formula": "CuAg4", "space_group": "I4/mmm", "property": "relaxed structure and formation energy", "method": {"name": "r²SCAN", "program": "dft", "known_error": "On alloys and other crystals with few anions or none in our tests, it missed measured formation enthalpies by 0.05 eV per atom and volumes by 1.5% on average. Its competing phases and elements may have used any of our builds. Put on one zero, their energies agreed within 0.13 meV per atom in nine of ten, but about one magnetic run in fifty ended in another state."}, "notes": ["A learned potential took the relaxation's first steps, and DFT finished it. No distortion of lower symmetry was looked for, except any that an order of spins or orbitals brings, so the crystal may be unstable against one.", "The hull is built from a list of measured and predicted phases of these elements, in the same method. Most of those were relaxed by a learned potential and then loosely by DFT, which in a few left the potential's cell as it was.", "In our tests the cohesive energies of 22 transition metals missed by 0.4 eV per atom on average, and a compound carries its elements' errors in proportion.", "The states at the Fermi level are averaged over about 0.1 eV.", "A label such as Ag1 counts that element's sites, in the structure's order.", "The formation energy is relative to fcc Cu and fcc Ag."], "structure": {"cell": {"a": 2.862, "c": 19.7}, "sites": [["Cu", "2a", 0, 0, 0], ["Ag", "4e", 0, 0, 0.1968], ["Ag", "4e", 0, 0, 0.41]], "relaxed_in": "r²SCAN", "before_relaxation": {"source": "a calculated one from the Open Quantum Materials Database", "space_group": "I4/mmm", "cell": {"a": 2.896, "c": 19.997}, "sites": [["Cu", "2a", 0, 0, 0], ["Ag", "4e", 0, 0, 0.1973], ["Ag", "4e", 0, 0, 0.4093]]}}, "values": {"formation_energy_eV_per_atom": 0.052, "energy_above_hull_meV_per_atom": 52, "cohesive_energy_eV_per_atom": 3.02, "band_gap_eV": 0.0, "states_at_fermi_level_per_eV_per_atom": 0.26, "unenhanced_sommerfeld_coefficient_mJ_per_K2_per_mol_of_atoms": 0.62, "density_g_per_cm3": 10.19, "volume_Å3_per_atom": 16.13, "magnetic_order": "none", "dimensions_of_bonding": 3, "is_polar": false, "nearest_neighbours_Å": {"Cu–Ag": 2.69, "Ag–Ag": 2.86}, "neighbours": {"Cu": "8 Ag at 2.69 Å and 4 Cu at 2.86 Å [cuboctahedron]", "Ag1": "12 Ag (4 at 2.86, 4 at 2.91 and 4 at 2.92 Å) [cuboctahedron]", "Ag2": "4 Cu at 2.69 Å and 8 Ag (4 at 2.86 and 4 at 2.92 Å) [cuboctahedron]"}, "lowest_mixture_of_other_formulas": [{"formula": "Ag", "share_of_atoms": 0.8}, {"formula": "Cu", "share_of_atoms": 0.2}], "energy_above_that_mixture_meV_per_atom": 52}, "notes_on_the_results": {"notes": ["Another structure of this formula, one from OQMD in space group P4/nmm, lies 18 meV per atom below the crystal. That structure has a formation energy of 0.033 eV per atom and 16.1 Å³ per atom, and is listed with 10 atoms in its primitive cell. On its own mesh of k-points, that structure's gap is zero in r²SCAN.", "No lower state came from starting with parallel spins."]}, "run_times": {"relaxation_and_ground_state": ["The learned potential PET-MAD, first guess at the structure, which DFT may not use (5 atoms): 13 s on 4 vCPUs (AMD EPYC).", "r²SCAN single point, 5 runs (5 atoms): from 4 s (400 k-points, light settings) to 13 s (400 k-points, spin-polarised, light settings) on 4 vCPUs (Intel Xeon), summing to 42 s.", "r²SCAN relaxation, 2 runs (5 atoms): 17 s (484 k-points, 7 steps) and 28 s (1,152 k-points, 6 steps) on 4 vCPUs (Intel Xeon).", "r²SCAN single point with band energies (5 atoms, 675 k-points, bands at 245 k-points): 32 s on 4 vCPUs (Intel Xeon).", "Together these used 8.8 vCPU-minutes."]}}